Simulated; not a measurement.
{"formula": "MgO2", "space_group": "Pa-3", "property": "point defect", "of": {"defect": "O vacancy"}, "method": {"name": "HSE06 supercell at one k-point, with the atoms held where r²SCAN left them after a search in PBEsol, and corrected for its size", "program": "VASP 6.6.1, with our DFT code for the band gap and the permittivities, and pydefect 0.10.1 for the correction", "known_error": "Seven anion vacancies' levels were 0.5 eV from measured ones on average."}, "notes": ["Charges from +2 to −2 were calculated, in a supercell of 96 atoms whose images lie 9.7 Å apart. There, at one mean-value k-point, away from Γ, VASP relaxed eight defect structures with PBEsol, and then, with r²SCAN, the best at each charge that the defect held. A relaxation stops, often at its first step in the second functional, once it is predicted to gain under 4 meV more in the first or 8 meV in the second, and that gain is counted. One that runs out of steps may have up to 50 meV left. The size correction (after Kumagai and Oba) uses a static permittivity of 6.3.", "The remaining notes are on the crystal's structure and ground state.", "The gap in r²SCAN is typically 20 to 30% too narrow, by our tests."], "caution": "Some of these results are doubtful; see the notes after them.", "structure": {"cell": {"a": 4.834}, "sites": [["Mg", "4a", 0, 0, 0], ["O", "8c", 0.4112, 0.4112, 0.4112]], "relaxed_in": "r²SCAN", "starting_structure": "a calculated one from the Materials Project"}, "values": {"host_band_gap_eV": 6.36, "stable_charges": [0, -1, -2], "transition_levels": [{"charges": "0/-1", "above_valence_band_eV": 3.54, "below_conduction_band_eV": 2.82}, {"charges": "-1/-2", "above_valence_band_eV": 4.22, "below_conduction_band_eV": 2.13}]}, "ground_state": {"method": "r²SCAN", "program": "our DFT code", "energy_above_hull_meV_per_atom": 121, "magnetic_order": "none"}, "notes_on_the_results": {"notes": ["VASP then ran HSE06 on three of the defect's structures and on the perfect cell, with the atoms held. Those are the states that were stable in r²SCAN or might become so, and the hybrid hasn't tested any other charge. The valence-band top is the perfect cell's highest level, moved by r²SCAN's step from its k-point to the true top, and the gap of 6.4 eV is HSE06's by our DFT code.", "As the Fermi level rises through the gap, the defect's charge goes from 0 to −1, then −2. (0/−1) lies 3.54 eV above the valence-band top and 2.82 eV below the conduction-band bottom. (−1/−2) lies 4.22 eV above the valence-band top and 2.13 eV below the conduction-band bottom. No positive state was found to be stable in the gap.", "Counting from the valence-band top, the study from r²SCAN's energies, in the same gap, has (0/−1) at 3.25 eV; (−1/−2) at 4.30 eV.", "At a charge of 0, its nearest O (at first 1.49 Å away) moves about 0.75 Å inwards. At a charge of −1, with one unpaired electron and 93% of the atoms' spin on two O, its nearest O (at first 1.49 Å away) moves about 0.75 Å inwards. At a charge of −2, its nearest O (at first 1.49 Å away) moves about 0.5 Å inwards.", "At a charge of 0, HSE06 leaves a force of 0.8 eV/Å, net of any in the perfect cell, on an atom, so that state might gain up to some tenths of an eV by relaxing.", "In the study in r²SCAN, the last electron at a charge of −1 and −2 is bound hardly more deeply, if at all, than one that traps itself in the perfect crystal, which gains 3.11 eV with its self-interaction avoided. So it may belong or pass to the host, and those charges may not be stable. HSE06 often makes so wide a gap too narrow, by a few tenths of an eV or, in the widest, by over 2 eV, so levels may lie further from one edge or both than is given, and one just inside the true gap may be missed."]}, "run_times": {"this_property": ["Our DFT code, r²SCAN single point (12 atoms, 5×5×5 k-mesh): 5 s on 4 vCPUs (AMD EPYC).", "Our DFT code, HSE06 single point with band energies (12 atoms, 54 k-points, bands at 2 k-points): 20 s on 16 vCPUs (AMD EPYC).", "Our DFT code, r²SCAN single point with band energies (12 atoms, 250 k-points, bands at 4 k-points): 7 s on 4 vCPUs (AMD EPYC).", "Our DFT code, r²SCAN DFPT Γ-point phonons, permittivity and Born charges with their ground state (12 atoms, 5×5×5 k-mesh, further k-points of its own for the field's response): 13 s on 16 vCPUs (AMD EPYC).", "pydefect, finite-size charge corrections, 11 runs: 2 s each on 4 vCPUs, summing to 22 s.", "Its runs, timed or not, include those on the perfect crystal, and the semilocal search for the defect's structures."]}}